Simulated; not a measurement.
{"material": "Ge₀.₉₃₇₅Sn₀.₀₆₂₅/ZnS₀.₃₇₅Se₀.₃₇₅Te₀.₂₅ on GaAs(110)", "family": "junctions between semiconductors of different families", "design": {"substrate": "GaAs", "face": "110", "first": "Ge0.9375Sn0.0625", "second": "ZnS0.375Se0.375Te0.25"}, "junction": "Ge₀.₉₃₇₅Sn₀.₀₆₂₅/ZnS₀.₃₇₅Se₀.₃₇₅Te₀.₂₅ on GaAs(110)", "substrate": "GaAs", "face": "110", "method": "VASP. Each layer is strained to the substrate's lattice and relaxed in r²SCAN+rVV10. Its band edges are HSE06's, plus the shift that spin–orbit coupling gives the valence edge in r²SCAN. A superlattice of the two, relaxed in r²SCAN, lines them up. An alloy's conduction edge is the centre of its lowest unfolded valley. Its valence edge comes from the centre of its cell's three top levels, split again by the standard three-band formula, with its parents' calculated splitting under this strain and the cell's own strength of spin–orbit coupling.", "check_against_measurements": {"summary": "Against 14 measured junctions between families, the barrier for holes missed by 0.38 eV on average and by up to 0.75. Ten have germanium or its tin alloy as one side, six of them from one laboratory, and all ten steps came out too large in size. Only two join a III–V to a II–VI, and both came out about 0.2 eV too small. The other two, with silicon and copper chloride, came out 0.6 eV too small, and silicon-rich layers were left out of these rules after that was seen. Ten were measured on (001), where the offset depends on the interface's make-up, and all were calculated on (110). Barriers for electrons missed by 0.34 on average, their changes were no better than predicting none, and the gaps weren't scored.", "properties": {"barrier for holes": {"bar": "missed, with values 0.38 eV off on average against a bar of 0.34, though its error in a change is 0.17 where predicting no change has 0.49", "least_change_taken_as_resolved": "0.65 eV"}}, "failed": {"barrier for electrons": "an error in a change of 0.34 eV, against a bar of 0.17 and 0.33 for predicting no change"}}, "limits": "The atoms are at rest and the interfaces abrupt. Each layer is taken as coherent and uniform, whether or not it could be grown so. This method's gaps are mostly too small, by up to about 0.3 eV in cubic III–V compounds, 0.5 in cubic II–VI ones and 0.9 in ZnO, so it can close a narrow gap that is really open. Real interfaces between families mix and dope each other, which is left out. Against the centre of the top levels in cells of 256 atoms, in r²SCAN without spin–orbit coupling, an alloy's valence edge was mostly within 0.04 eV, but up to 0.12 too low in alloys of very unlike anions, whose highest, partly localised level lay up to 0.18 above it. The small cell also mixes the valleys, so the conduction edge can lie 0.3 eV above the cell's lowest level, and is then uncertain by about 0.1.", "definition": "A barrier is the step in energy that a carrier meets in passing from the first layer into the second, as the mean of the superlattice's two interfaces. For electrons it is the second layer's conduction edge less the first's, and for holes the first layer's valence edge less the second's.", "barriers_eV": {"HSE06": {"electrons": 0.19, "holes": 1.483}, "HSE06 with spin–orbit coupling": {"electrons": 0.19, "holes": 1.43}}, "alignment_as_calculated": "of type I, with both carriers in the first layer, though its smaller barrier is near enough to zero for the method's error to change the type", "first_layer": {"material": "Ge0.9375Sn0.0625", "cell": "one special quasirandom structure of 32 atoms", "unstrained_a_by_Vegards_law_A": 5.705, "mean_strain_in_plane_percent": -0.95, "strain_along_growth_axis_percent": 0.6, "mean_tensile_stress_in_plane_GPa": -1.8, "mean_bond_lengths_A": {"Ge–Ge": 2.445, "Ge–Sn": 2.568}, "band_gap_eV": {"HSE06": 0.586, "HSE06 with spin–orbit coupling": 0.483}, "HSE06_valleys_above_conduction_edge_eV": {"L": [0.16, 0.18, 0.0, 0.01], "Γ": [0.06], "Δ": [0.37, 0.37, 0.26], "X": [0.48, 0.53, 0.35]}, "splitting_of_top_two_valence_bands_from_its_parents_under_this_strain_eV": 0.074, "small_cells_own_highest_level_above_the_valence_edge_eV": 0.001, "structure_before_relaxing": {"cell_A": [[7.992, 0.0, 0.0], [0.0, 11.302, 0.0], [0.0, 0.0, 8.114]], "symbols": ["Ge", "Ge", "Ge", "Ge", "Ge", "Ge", "Ge", "Ge", "Ge", "Ge", "Ge", "Ge", "Ge", "Sn", "Ge", "Ge", "Ge", "Ge", "Ge", "Ge", "Ge", "Ge", "Ge", "Ge", "Ge", "Ge", "Ge", "Ge", "Ge", "Ge", "Ge", "Sn"], "positions_A": [[0.0, 0.0, 1.014], [0.0, 1.413, 3.043], [1.998, 2.826, 3.043], [1.998, 4.238, 1.014], [0.0, 0.0, 5.071], [0.0, 1.413, 7.1], [1.998, 2.826, 7.1], [1.998, 4.238, 5.071], [0.0, 5.651, 1.014], [0.0, 7.064, 3.043], [1.998, 8.476, 3.043], [1.998, 9.889, 1.014], [0.0, 5.651, 5.071], [0.0, 7.064, 7.1], [1.998, 8.476, 7.1], [1.998, 9.889, 5.071], [3.996, 0.0, 1.014], [3.996, 1.413, 3.043], [5.994, 2.826, 3.043], [5.994, 4.238, 1.014], [3.996, 0.0, 5.071], [3.996, 1.413, 7.1], [5.994, 2.826, 7.1], [5.994, 4.238, 5.071], [3.996, 5.651, 1.014], [3.996, 7.064, 3.043], [5.994, 8.476, 3.043], [5.994, 9.889, 1.014], [3.996, 5.651, 5.071], [3.996, 7.064, 7.1], [5.994, 8.476, 7.1], [5.994, 9.889, 5.071]]}, "structure_after_relaxing": {"cell_A": [[7.992, 0.0, 0.0], [0.0, 11.302, 0.0], [0.0, 0.0, 8.116]], "symbols": ["Ge", "Ge", "Ge", "Ge", "Ge", "Ge", "Ge", "Ge", "Ge", "Ge", "Ge", "Ge", "Ge", "Sn", "Ge", "Ge", "Ge", "Ge", "Ge", "Ge", "Ge", "Ge", "Ge", "Ge", "Ge", "Ge", "Ge", "Ge", "Ge", "Ge", "Ge", "Sn"], "positions_A": [[0.003, 0.005, 1.016], [0.017, 1.43, 3.031], [2.015, 2.831, 3.028], [2.012, 4.207, 1.03], [0.086, 0.081, 5.074], [0.017, 1.43, 7.117], [1.998, 2.854, 7.117], [2.012, 4.212, 5.056], [0.013, 5.557, 1.098], [0.019, 7.028, 3.023], [2.002, 8.483, 3.04], [2.015, 9.907, 1.027], [-0.002, 5.582, 4.983], [0.014, 7.034, 7.114], [2.08, 8.564, 7.098], [2.018, 9.917, 5.055], [3.995, 0.028, 1.034], [3.981, 1.429, 3.031], [5.978, 2.808, 3.044], [5.976, 4.208, 1.03], [3.917, 0.106, 5.061], [3.981, 1.433, 7.119], [5.995, 2.832, 7.101], [5.978, 4.21, 5.055], [3.976, 5.635, 1.015], [3.981, 7.034, 3.026], [5.996, 8.401, 2.957], [5.978, 9.903, 1.037], [3.995, 5.659, 5.071], [3.973, 7.042, 7.119], [5.902, 8.483, 7.198], [5.982, 9.898, 5.059]]}}, "second_layer": {"material": "ZnS0.375Se0.375Te0.25", "cell": "one special quasirandom structure of 32 atoms", "unstrained_a_by_Vegards_law_A": 5.654, "mean_strain_in_plane_percent": -0.05, "strain_along_growth_axis_percent": 0.1, "mean_tensile_stress_in_plane_GPa": 0.0, "mean_bond_lengths_A": {"Zn–S": 2.361, "Zn–Se": 2.454, "Zn–Te": 2.586}, "band_gap_eV": {"HSE06": 2.258, "HSE06 with spin–orbit coupling": 2.102}, "HSE06_valleys_above_conduction_edge_eV": {"Γ": [0.0], "L": [1.13, 1.12, 1.11, 1.12], "X": [1.23, 1.23, 1.17], "Δ": [1.34, 1.32, 1.28]}, "splitting_of_top_two_valence_bands_from_its_parents_under_this_strain_eV": 0.004, "small_cells_own_highest_level_above_the_valence_edge_eV": 0.16, "structure_before_relaxing": {"cell_A": [[7.992, 0.0, 0.0], [0.0, 11.302, 0.0], [0.0, 0.0, 7.999]], "symbols": ["Zn", "S", "Zn", "Se", "Zn", "S", "Zn", "Se", "Zn", "S", "Zn", "S", "Zn", "Te", "Zn", "S", "Zn", "S", "Zn", "Se", "Zn", "Se", "Zn", "Te", "Zn", "Se", "Zn", "Te", "Zn", "Se", "Zn", "Te"], "positions_A": [[0.0, 0.0, 1.0], [0.0, 1.413, 2.999], [1.998, 2.826, 2.999], [1.998, 4.238, 1.0], [0.0, 0.0, 4.999], [0.0, 1.413, 6.999], [1.998, 2.826, 6.999], [1.998, 4.238, 4.999], [0.0, 5.651, 1.0], [0.0, 7.064, 2.999], [1.998, 8.476, 2.999], [1.998, 9.889, 1.0], [0.0, 5.651, 4.999], [0.0, 7.064, 6.999], [1.998, 8.476, 6.999], [1.998, 9.889, 4.999], [3.996, 0.0, 1.0], [3.996, 1.413, 2.999], [5.994, 2.826, 2.999], [5.994, 4.238, 1.0], [3.996, 0.0, 4.999], [3.996, 1.413, 6.999], [5.994, 2.826, 6.999], [5.994, 4.238, 4.999], [3.996, 5.651, 1.0], [3.996, 7.064, 2.999], [5.994, 8.476, 2.999], [5.994, 9.889, 1.0], [3.996, 5.651, 4.999], [3.996, 7.064, 6.999], [5.994, 8.476, 6.999], [5.994, 9.889, 4.999]]}, "structure_after_relaxing": {"cell_A": [[7.992, 0.0, 0.0], [0.0, 11.302, 0.0], [0.0, 0.0, 8.004]], "symbols": ["Zn", "S", "Zn", "Se", "Zn", "S", "Zn", "Se", "Zn", "S", "Zn", "S", "Zn", "Te", "Zn", "S", "Zn", "S", "Zn", "Se", "Zn", "Se", "Zn", "Te", "Zn", "Se", "Zn", "Te", "Zn", "Se", "Zn", "Te"], "positions_A": [[0.156, 0.11, 1.003], [0.06, 1.4, 2.988], [2.004, 2.731, 2.997], [1.994, 4.17, 1.035], [0.144, 0.123, 4.999], [0.071, 1.397, 7.017], [1.927, 2.825, 7.004], [1.998, 4.171, 4.964], [0.024, 5.594, 1.161], [0.094, 7.081, 2.976], [1.956, 8.588, 2.991], [1.987, 9.954, 1.037], [0.111, 5.683, 4.832], [0.069, 7.065, 7.019], [2.06, 8.737, 7.009], [1.993, 9.961, 4.966], [3.83, 0.067, 1.076], [3.93, 1.407, 2.985], [5.983, 2.596, 2.931], [6.0, 4.169, 1.043], [3.845, 0.092, 4.925], [3.939, 1.413, 7.018], [6.079, 2.677, 7.096], [5.999, 4.18, 4.98], [3.972, 5.6, 1.007], [3.936, 7.077, 2.979], [6.079, 8.277, 2.999], [5.996, 9.953, 1.036], [3.891, 5.696, 4.998], [3.891, 7.069, 7.025], [5.886, 8.413, 7.001], [5.995, 9.953, 4.962]]}}, "superlattice_before_relaxing": {"cell_A": [[7.992, 0.0, 0.0], [0.0, 11.302, 0.0], [0.0, 0.0, 32.24]], "symbols": ["Ge", "Ge", "Ge", "Ge", "Ge", "Ge", "Ge", "Ge", "Ge", "Ge", "Ge", "Ge", "Ge", "Sn", "Ge", "Ge", "Ge", "Ge", "Ge", "Ge", "Ge", "Ge", "Ge", "Ge", "Ge", "Ge", "Ge", "Ge", "Ge", "Ge", "Ge", "Sn", "Ge", "Ge", "Ge", "Ge", "Ge", "Ge", "Ge", "Ge", "Ge", "Ge", "Ge", "Ge", "Ge", "Sn", "Ge", "Ge", "Ge", "Ge", "Ge", "Ge", "Ge", "Ge", "Ge", "Ge", "Ge", "Ge", "Ge", "Ge", "Ge", "Ge", "Ge", "Sn", "Zn", "S", "Zn", "Se", "Zn", "S", "Zn", "Se", "Zn", "S", "Zn", "S", "Zn", "Te", "Zn", "S", "Zn", "S", "Zn", "Se", "Zn", "Se", "Zn", "Te", "Zn", "Se", "Zn", "Te", "Zn", "Se", "Zn", "Te", "Zn", "S", "Zn", "Se", "Zn", "S", "Zn", "Se", "Zn", "S", "Zn", "S", "Zn", "Te", "Zn", "S", "Zn", "S", "Zn", "Se", "Zn", "Se", "Zn", "Te", "Zn", "Se", "Zn", "Te", "Zn", "Se", "Zn", "Te"], "positions_A": [[0.003, 0.005, 1.016], [0.017, 1.43, 3.031], [2.015, 2.831, 3.028], [2.012, 4.207, 1.03], [0.086, 0.081, 5.074], [0.017, 1.43, 7.117], [1.998, 2.854, 7.117], [2.012, 4.212, 5.056], [0.013, 5.557, 1.098], [0.019, 7.028, 3.023], [2.002, 8.483, 3.04], [2.015, 9.907, 1.027], [7.99, 5.582, 4.983], [0.014, 7.034, 7.114], [2.08, 8.564, 7.098], [2.018, 9.917, 5.055], [3.995, 0.028, 1.034], [3.981, 1.429, 3.031], [5.978, 2.808, 3.044], [5.976, 4.208, 1.03], [3.917, 0.106, 5.061], [3.981, 1.433, 7.119], [5.995, 2.832, 7.101], [5.978, 4.21, 5.055], [3.976, 5.635, 1.015], [3.981, 7.034, 3.026], [5.996, 8.401, 2.957], [5.978, 9.903, 1.037], [3.995, 5.659, 5.071], [3.973, 7.042, 7.119], [5.902, 8.483, 7.198], [5.982, 9.898, 5.059], [0.003, 0.005, 9.132], [0.017, 1.43, 11.147], [2.015, 2.831, 11.144], [2.012, 4.207, 9.146], [0.086, 0.081, 13.19], [0.017, 1.43, 15.233], [1.998, 2.854, 15.233], [2.012, 4.212, 13.172], [0.013, 5.557, 9.214], [0.019, 7.028, 11.14], [2.002, 8.483, 11.157], [2.015, 9.907, 9.144], [7.99, 5.582, 13.099], [0.014, 7.034, 15.23], [2.08, 8.564, 15.215], [2.018, 9.917, 13.172], [3.995, 0.028, 9.15], [3.981, 1.429, 11.147], [5.978, 2.808, 11.16], [5.976, 4.208, 9.147], [3.917, 0.106, 13.177], [3.981, 1.433, 15.235], [5.995, 2.832, 15.217], [5.978, 4.21, 13.172], [3.976, 5.635, 9.131], [3.981, 7.034, 11.143], [5.996, 8.401, 11.074], [5.978, 9.903, 9.153], [3.995, 5.659, 13.188], [3.973, 7.042, 15.235], [5.902, 8.483, 15.314], [5.982, 9.898, 13.175], [0.156, 0.11, 17.235], [0.06, 1.4, 19.22], [2.004, 2.731, 19.229], [1.994, 4.17, 17.268], [0.144, 0.123, 21.232], [0.071, 1.397, 23.25], [1.927, 2.825, 23.236], [1.998, 4.171, 21.197], [0.024, 5.594, 17.394], [0.094, 7.081, 19.209], [1.956, 8.588, 19.224], [1.987, 9.954, 17.269], [0.111, 5.683, 21.065], [0.069, 7.065, 23.251], [2.06, 8.737, 23.242], [1.993, 9.961, 21.198], [3.83, 0.067, 17.309], [3.93, 1.407, 19.218], [5.983, 2.596, 19.164], [6.0, 4.169, 17.276], [3.845, 0.092, 21.158], [3.939, 1.413, 23.25], [6.079, 2.677, 23.328], [5.999, 4.18, 21.212], [3.972, 5.6, 17.24], [3.936, 7.077, 19.212], [6.079, 8.277, 19.231], [5.996, 9.953, 17.268], [3.891, 5.696, 21.23], [3.891, 7.069, 23.257], [5.886, 8.413, 23.233], [5.995, 9.953, 21.195], [0.156, 0.11, 25.239], [0.06, 1.4, 27.224], [2.004, 2.731, 27.233], [1.994, 4.17, 25.271], [0.144, 0.123, 29.236], [0.071, 1.397, 31.254], [1.927, 2.825, 31.24], [1.998, 4.171, 29.201], [0.024, 5.594, 25.397], [0.094, 7.081, 27.213], [1.956, 8.588, 27.228], [1.987, 9.954, 25.273], [0.111, 5.683, 29.068], [0.069, 7.065, 31.255], [2.06, 8.737, 31.246], [1.993, 9.961, 29.202], [3.83, 0.067, 25.313], [3.93, 1.407, 27.222], [5.983, 2.596, 27.168], [6.0, 4.169, 25.279], [3.845, 0.092, 29.161], [3.939, 1.413, 31.254], [6.079, 2.677, 31.332], [5.999, 4.18, 29.216], [3.972, 5.6, 25.243], [3.936, 7.077, 27.216], [6.079, 8.277, 27.235], [5.996, 9.953, 25.272], [3.891, 5.696, 29.234], [3.891, 7.069, 31.261], [5.886, 8.413, 31.237], [5.995, 9.953, 29.199]]}, "superlattice_after_relaxing": {"cell_A": [[7.992, 0.0, 0.0], [0.0, 11.302, 0.0], [0.0, 0.0, 32.24]], "symbols": ["Ge", "Ge", "Ge", "Ge", "Ge", "Ge", "Ge", "Ge", "Ge", "Ge", "Ge", "Ge", "Ge", "Sn", "Ge", "Ge", "Ge", "Ge", "Ge", "Ge", "Ge", "Ge", "Ge", "Ge", "Ge", "Ge", "Ge", "Ge", "Ge", "Ge", "Ge", "Sn", "Ge", "Ge", "Ge", "Ge", "Ge", "Ge", "Ge", "Ge", "Ge", "Ge", "Ge", "Ge", "Ge", "Sn", "Ge", "Ge", "Ge", "Ge", "Ge", "Ge", "Ge", "Ge", "Ge", "Ge", "Ge", "Ge", "Ge", "Ge", "Ge", "Ge", "Ge", "Sn", "Zn", "S", "Zn", "Se", "Zn", "S", "Zn", "Se", "Zn", "S", "Zn", "S", "Zn", "Te", "Zn", "S", "Zn", "S", "Zn", "Se", "Zn", "Se", "Zn", "Te", "Zn", "Se", "Zn", "Te", "Zn", "Se", "Zn", "Te", "Zn", "S", "Zn", "Se", "Zn", "S", "Zn", "Se", "Zn", "S", "Zn", "S", "Zn", "Te", "Zn", "S", "Zn", "S", "Zn", "Se", "Zn", "Se", "Zn", "Te", "Zn", "Se", "Zn", "Te", "Zn", "Se", "Zn", "Te"], "positions_A": [[0.012, 0.054, 1.09], [0.014, 1.616, 3.022], [2.011, 3.019, 3.049], [1.992, 4.243, 0.963], [0.086, 0.228, 5.048], [0.019, 1.588, 7.095], [1.996, 3.018, 7.121], [2.012, 4.38, 5.073], [0.021, 5.627, 1.156], [0.016, 7.203, 3.006], [2.003, 8.645, 3.034], [2.016, 9.963, 0.958], [7.99, 5.745, 4.967], [0.017, 7.199, 7.101], [2.08, 8.733, 7.115], [2.023, 10.069, 5.058], [3.99, 0.054, 1.161], [3.983, 1.623, 3.035], [5.981, 3.003, 3.089], [6.004, 4.243, 0.993], [3.917, 0.265, 5.049], [3.977, 1.597, 7.107], [5.996, 2.99, 7.126], [5.977, 4.378, 5.099], [3.977, 5.638, 1.098], [3.988, 7.197, 3.006], [5.998, 8.577, 2.962], [5.981, 9.971, 0.971], [3.995, 5.824, 5.063], [3.969, 7.207, 7.109], [5.9, 8.64, 7.205], [5.978, 10.049, 5.072], [0.002, 0.169, 9.115], [0.012, 1.583, 11.136], [2.012, 2.977, 11.137], [2.01, 4.365, 9.15], [0.091, 0.252, 13.189], [0.049, 1.492, 15.294], [1.996, 2.925, 15.085], [2.008, 4.407, 13.125], [0.016, 5.722, 9.207], [0.011, 7.198, 11.13], [2.002, 8.638, 11.18], [2.014, 10.073, 9.165], [7.995, 5.773, 13.099], [0.024, 7.018, 15.362], [2.051, 8.612, 15.192], [2.018, 10.084, 13.204], [3.993, 0.193, 9.136], [3.982, 1.582, 11.138], [5.976, 2.971, 11.178], [5.978, 4.371, 9.164], [3.913, 0.278, 13.177], [3.951, 1.495, 15.292], [5.998, 2.845, 15.111], [5.976, 4.395, 13.182], [3.974, 5.794, 9.117], [3.987, 7.199, 11.12], [5.993, 8.575, 11.052], [5.977, 10.073, 9.14], [3.981, 5.843, 13.166], [3.941, 7.072, 15.297], [5.906, 8.439, 15.117], [5.984, 10.073, 13.148], [0.181, 0.043, 17.225], [0.062, 1.238, 19.274], [2.007, 2.551, 19.227], [2.016, 4.079, 17.3], [0.149, -0.02, 21.271], [0.071, 1.255, 23.271], [1.932, 2.673, 23.232], [2.005, 4.01, 21.188], [0.022, 5.52, 17.393], [0.101, 6.932, 19.275], [1.965, 8.425, 19.253], [2.007, 9.815, 17.289], [0.119, 5.518, 21.104], [0.068, 6.911, 23.271], [2.06, 8.577, 23.235], [1.991, 9.814, 21.21], [3.818, 0.041, 17.217], [3.927, 1.233, 19.242], [5.976, 2.406, 19.139], [5.976, 4.062, 17.289], [3.847, -0.067, 21.175], [3.945, 1.264, 23.255], [6.078, 2.535, 23.297], [6.002, 4.024, 21.172], [3.972, 5.588, 17.187], [3.934, 6.926, 19.268], [6.079, 8.098, 19.246], [5.99, 9.84, 17.307], [3.896, 5.535, 21.262], [3.897, 6.917, 23.274], [5.888, 8.263, 23.225], [6.003, 9.808, 21.186], [0.154, -0.043, 25.247], [0.059, 1.257, 27.217], [2.0, 2.591, 27.22], [1.997, 4.025, 25.262], [0.139, -0.028, 29.217], [0.039, 1.273, 31.256], [1.917, 2.748, 31.348], [1.994, 3.999, 29.206], [0.021, 5.438, 25.406], [0.092, 6.925, 27.216], [1.954, 8.433, 27.184], [1.992, 9.807, 25.248], [0.101, 5.498, 29.052], [0.023, 7.024, 31.169], [2.077, 8.662, 31.188], [1.988, 9.821, 29.116], [3.837, -0.082, 25.31], [3.924, 1.262, 27.217], [5.976, 2.441, 27.136], [5.999, 4.018, 25.255], [3.848, -0.069, 29.145], [3.969, 1.309, 31.242], [6.085, 2.66, 31.424], [6.0, 4.003, 29.187], [3.977, 5.453, 25.255], [3.932, 6.922, 27.229], [6.076, 8.123, 27.242], [5.997, 9.796, 25.272], [3.901, 5.508, 29.226], [3.934, 6.978, 31.222], [5.865, 8.47, 31.394], [5.995, 9.804, 29.198]]}, "run_times": ["r²SCAN+rVV10 relaxation of a strained layer in VASP, 2 runs (32 atoms): 1,733 to 2,271 s each on 16 vCPUs (AMD EPYC).", "r²SCAN and HSE06 levels of a strained layer in VASP, 2 runs (32 atoms): 2,032 to 3,410 s each on 16 vCPUs (AMD EPYC).", "r²SCAN levels of a strained layer, without and with spin–orbit coupling, in VASP, 2 runs (32 atoms): 755 to 1,083 s each on 16 vCPUs (AMD EPYC).", "r²SCAN relaxation of the superlattice in VASP (128 atoms): 4,840 s on 60 vCPUs (AMD EPYC)."]}